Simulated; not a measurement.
{"formula": "BaVO3", "space_group": "Pm-3m", "property": "surface energy and work function", "of": {"face": "(1 1 0)", "termination": "half a plane of O, with BaVO at 1.39 Å beneath it as cut"}, "method": {"name": "r²SCAN on a slab", "program": "dft", "known_error": "In our r²SCAN tests on four faces of Fe and Ni, work functions were 0.25 to 1.0 eV too low, and Fe's mean surface energy matched measurement; other magnets' are untested."}, "notes": ["The slab was started in the crystal's magnetic order, and no other was tried at the face.", "The surface stress is rough: in our test on one face of a metal, it went from 0.8 to 1.9 N/m with the mesh and the thickness.", "The moments are sizes, for each element's outermost atoms, however deep those lie. Each is within a sphere whose radius is about 0.4 of its atom's shortest bond, so a change in that bond at the face changes the value by that alone.", "The cut leaves half of one plane on each side, and a face that ends in a whole plane can have very different values.", "The cut breaks 27.4 Ba–O (2.78 Å) and 9.1 V–O (1.97 Å) bonds per nm², for the two new faces together.", "In r²SCAN+U (U = 1 eV on V) the crystal is a metal. Here it's relaxed and cut without the U, since our slabs can't be started from the orbitals that it fills with one. The slab's d or f electrons may still have settled in other orbitals than the crystal's, which isn't checked directly.", "The slab's atoms weren't shaken in DFT, so any distortion that orders the orbitals at the face may have been missed. In our tests with a U on six faces whose ions have a choice of orbitals, shaking lowered two surface energies, by 12 and 23%.", "The slab is bare and stoichiometric. A learned potential (PET-OMat) chose its cut and starting positions, from which r²SCAN relaxed it, with its middle held. A reconstruction may have been missed, and no other thickness was tried.", "The remaining notes are on the crystal's structure and ground state.", "A real form can lie above another if it is made at high pressure or temperature. DFT can also misrank two forms, as r²SCAN puts rutile above anatase, and hcp Co above bcc.", "Without a U, r²SCAN can turn an insulating oxide or halide with moments into a metal.", "r²SCAN can give a metal moments that are too large, or that the real one lacks, and can choose the wrong order."], "caution": "Some of these results are doubtful; see the notes after them.", "values": {"surface_energy_J_per_m2": 0.92, "work_function_eV": 3.82, "tensile_surface_stress_averaged_over_directions_N_per_m": -0.8, "outer_atoms_move_out_from_slab_middle_A": {"O": -0.11}, "moment_within_spheres_of_topmost_atoms_μB": {"V": 0.4}, "their_moment_within_spheres_in_the_crystal_μB": {"V": 0.87}}, "structure": {"cell": {"a": 3.935}, "sites": [["Ba", "1a", 0, 0, 0], ["V", "1b", 0.5, 0.5, 0.5], ["O", "3c", 0, 0.5, 0.5]], "relaxed_in": "r²SCAN", "starting_structure": "a calculated one from the Materials Project", "slab": {"atoms": 40, "thickness_A": 11.1, "surface_cell": {"a": 5.57, "b": 7.87, "gamma": 90.0}}}, "ground_state": {"method": "r²SCAN", "program": "dft", "energy_above_hull_meV_per_atom": 78, "magnetic_order": "ferromagnetic"}, "notes_on_the_results": {"notes": ["Relaxed in the learned potential, the crystal itself gains a little by distorting, which may have lowered this surface energy by up to 0.08 J/m².", "The remaining notes are on the crystal's structure and ground state.", "Another structure of this formula, one built by analogy with a form of BaMnO₃, in space group R-3m, lies 20 meV per atom below the crystal.", "The V ions lie on a symmetry axis and, by a rough count from the net moment, may have their d level partly filled, and no run started from a Jahn–Teller distortion that alternates from ion to ion. So r²SCAN could have missed a gap that needs such a distortion, or an order of the orbitals or charges."]}, "run_times": {"this_property": ["The learned potential PET-OMat, first guess at the structure, which DFT may not use (5 atoms): 8 s on 4 vCPUs (AMD EPYC).", "The learned potential PET-OMat, screening and relaxations of candidate slabs, 4 runs (at most 96 atoms): from 29 s (1 face) to 2.2 min (7 faces) on 16 vCPUs (AMD EPYC), summing to 4.7 min.", "r²SCAN relaxation in a fixed cell, 5 runs (spin-polarised, cell with vacuum): from 72 s (15 atoms, 100 k-points, 6 steps) to 18 min (50 atoms, 28 k-points, 10 steps) on 16 vCPUs (AMD EPYC), summing to 32 min.", "r²SCAN single point, 8 runs (spin-polarised): from 30 s (15 atoms, 196 k-points, cell with vacuum) to 15 min (50 atoms, 60 k-points, cell with vacuum) on 16 vCPUs, summing to 27 min.", "r²SCAN single point, 2 runs (5 atoms, spin-polarised): 61 s (3,332 k-points) and 2.4 min (2,900 k-points) on 4 vCPUs (Intel Xeon).", "Together these used 17 vCPU-hours.", "These runs were for 5 cuts of its faces together."]}}